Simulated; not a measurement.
{"material": "amorphous HfSnO₄ on GaN", "family": "amorphous insulators on GaN and silicon carbide", "design": {"channel": "GaN", "host": "Hf", "guest": "Sn", "share": 0.5, "nitrogen": 0}, "what": "one periodic stack of amorphous HfSnO₄ and GaN(0001), with two interfaces", "formula": "Ga120Hf18Sn18H18N120O81", "method": "Quenched from the melt with the learned potential PET-MAD, and partly relaxed in r²SCAN with the channel's inner planes held. The barriers use this stack's line-up, HSE06 edges for the channel, and dielectric-dependent PBE0 edges for the vibrating glass. The channel is two mirrored halves, whose backs are capped with hydrogen and face each other across a gap.", "check_against_measurements": {"summary": "Barriers for holes were compared with 18 photoemission values from three groups, mostly of simple oxides on GaN. A change of insulator within one group's values was 0.63 eV off, against 1.03 eV for predicting no change, but among the metal oxides alone it was hardly better than predicting no change. Barriers for electrons failed the same check (1.6 eV off, no better than no change), and oxynitrides, the interface's own dipole and the other properties are unchecked.", "properties": {"barrier for holes": {"bar": "missed, with an error in a change of 0.63 eV, where 0.5 was allowed and predicting no change gives 1.03", "least_change_taken_as_resolved": "0.65 eV"}}, "failed": {"barrier for electrons": "an error in a change of 1.63 eV, against a bar of 0.50 and 1.60 for predicting no change"}}, "known_limit": "Against 12 measured cases on GaN and SiC, ten of this method's conduction edges were within about 0.8 eV, as often high as low. MgO's was about 3 eV too low, and that of an oxide of Al and Ti 1.5 eV too high. So a change in the barrier for electrons between insulators was no better than predicting none.", "caveats": ["By our own rule, a cell is partly crystallised if its cations' strongest Bragg peak is over half a perfect crystal's. Glassy ones have 0.15 to 0.4 of it, and some lie between.", "The hybrid's gaps of these glasses can miss those of real films by about 2 eV either way. Silica's is 9.9 eV against a measured 8.9 (Afanas'ev and Stesmans, 2000), and MgO's barriers on GaN are 2.3 eV for holes and 0.1 for electrons, against a measured 1.2 and 2.8 (Supardan and colleagues, 2019)."], "against_photoemission": "This very pair wasn't compared. In the check's HfO₂ on GaN, the barrier for holes is 0.31 eV above the median of 2 series of measurements (whose values span 1.3 eV). This design may miss by another amount.", "quench_ps": 13.8, "partly_crystallised": false, "strongest_bragg_peak_of_the_cations": 0.29, "barriers_ev": {"electrons": -0.265, "holes": 1.455}, "r2scan_gap_at_one_k_point_ev": 1.673, "largest_force_left_ev_angstrom": 0.143, "structure_from_learned_potential": {"lattice_angstrom": [[9.567, 5.524, 0.0], [-9.567, 5.524, 0.0], [0.0, 0.0, 46.049]], "sites_fractional": [["Ga", 0.9995, 0.5018, 0.6093], ["Ga", 0.1653, 0.835, 0.6086], ["Ga", 0.9928, 0.9988, 0.608], ["Ga", 0.1667, 0.3418, 0.6069], ["Ga", 0.3344, 0.6704, 0.6074], ["Ga", 0.3301, 0.1698, 0.6081], ["Ga", 0.501, 0.5016, 0.6081], ["Ga", 0.6625, 0.8333, 0.6111], ["Ga", 0.4945, 0.0028, 0.6097], ["Ga", 0.6648, 0.335, 0.6105], ["Ga", 0.8329, 0.6719, 0.6121], ["Ga", 0.8264, 0.1643, 0.6088], ["N", 0.1668, 0.6695, 0.5944], ["N", 0.3295, 0.0031, 0.5949], ["N", 0.1616, 0.1675, 0.5951], ["N", 0.3366, 0.505, 0.5939], ["N", 0.5016, 0.8399, 0.5956], ["N", 0.4983, 0.334, 0.5953], ["N", 0.6671, 0.6698, 0.5956], ["N", 0.8269, 0.9972, 0.595], ["N", 0.6611, 0.1691, 0.5949], ["N", 0.8311, 0.5038, 0.597], ["N", 0.999, 0.835, 0.5956], ["N", 0.994, 0.3325, 0.5951], ["Ga", 0.1667, 0.667, 0.5526], ["Ga", 0.3331, 0.0002, 0.5528], ["Ga", 0.1659, 0.1663, 0.5528], ["Ga", 0.3344, 0.5009, 0.5522], ["Ga", 0.5013, 0.8349, 0.5532], ["Ga", 0.5003, 0.3334, 0.5529], ["Ga", 0.6676, 0.6678, 0.5535], ["Ga", 0.8319, 0.9992, 0.553], ["Ga", 0.6656, 0.1671, 0.5531], ["Ga", 0.8327, 0.5008, 0.554], ["Ga", 0.9996, 0.833, 0.5532], ["Ga", 0.9986, 0.3331, 0.5529], ["N", 0.0, 0.5, 0.539], ["N", 0.1667, 0.8333, 0.539], ["N", 0.0, 0.0, 0.539], ["N", 0.1667, 0.3333, 0.539], ["N", 0.3333, 0.6667, 0.539], ["N", 0.3333, 0.1667, 0.539], ["N", 0.5, 0.5, 0.539], ["N", 0.6667, 0.8333, 0.539], ["N", 0.5, 0.0, 0.539], ["N", 0.6667, 0.3333, 0.539], ["N", 0.8333, 0.6667, 0.539], ["N", 0.8333, 0.1667, 0.539], ["Ga", 0.0, 0.5, 0.4965], ["Ga", 0.1667, 0.8333, 0.4965], ["Ga", 0.0, 0.0, 0.4965], ["Ga", 0.1667, 0.3333, 0.4965], ["Ga", 0.3333, 0.6667, 0.4965], ["Ga", 0.3333, 0.1667, 0.4965], ["Ga", 0.5, 0.5, 0.4965], ["Ga", 0.6667, 0.8333, 0.4965], ["Ga", 0.5, 0.0, 0.4965], ["Ga", 0.6667, 0.3333, 0.4965], ["Ga", 0.8333, 0.6667, 0.4965], ["Ga", 0.8333, 0.1667, 0.4965], ["N", 0.1667, 0.6667, 0.4826], ["N", 0.3333, 1.0, 0.4826], ["N", 0.1667, 0.1667, 0.4826], ["N", 0.3333, 0.5, 0.4826], ["N", 0.5, 0.8333, 0.4826], ["N", 0.5, 0.3333, 0.4826], ["N", 0.6667, 0.6667, 0.4826], ["N", 0.8333, 1.0, 0.4826], ["N", 0.6667, 0.1667, 0.4826], ["N", 0.8333, 0.5, 0.4826], ["N", 0.0, 0.8333, 0.4826], ["N", 1.0, 0.3333, 0.4826], ["Ga", 0.1667, 0.6667, 0.4401], ["Ga", 0.3333, 1.0, 0.4401], ["Ga", 0.1667, 0.1667, 0.4401], ["Ga", 0.3333, 0.5, 0.4401], ["Ga", 0.5, 0.8333, 0.4401], ["Ga", 0.5, 0.3333, 0.4401], ["Ga", 0.6667, 0.6667, 0.4401], ["Ga", 0.8333, 1.0, 0.4401], ["Ga", 0.6667, 0.1667, 0.4401], ["Ga", 0.8333, 0.5, 0.4401], ["Ga", 0.0, 0.8333, 0.4401], ["Ga", 1.0, 0.3333, 0.4401], ["N", 0.0, 0.5, 0.4262], ["N", 0.1667, 0.8333, 0.4262], ["N", 0.0, 0.0, 0.4262], ["N", 0.1667, 0.3333, 0.4262], ["N", 0.3333, 0.6667, 0.4262], ["N", 0.3333, 0.1667, 0.4262], ["N", 0.5, 0.5, 0.4262], ["N", 0.6667, 0.8333, 0.4262], ["N", 0.5, 0.0, 0.4262], ["N", 0.6667, 0.3333, 0.4262], ["N", 0.8333, 0.6667, 0.4262], ["N", 0.8333, 0.1667, 0.4262], ["Ga", 0.0, 0.5, 0.3837], ["Ga", 0.1667, 0.8333, 0.3837], ["Ga", 0.0, 0.0, 0.3837], ["Ga", 0.1667, 0.3333, 0.3837], ["Ga", 0.3333, 0.6667, 0.3837], ["Ga", 0.3333, 0.1667, 0.3837], ["Ga", 0.5, 0.5, 0.3837], ["Ga", 0.6667, 0.8333, 0.3837], ["Ga", 0.5, 0.0, 0.3837], ["Ga", 0.6667, 0.3333, 0.3837], ["Ga", 0.8333, 0.6667, 0.3837], ["Ga", 0.8333, 0.1667, 0.3837], ["N", 0.1667, 0.6667, 0.3698], ["N", 0.3333, 1.0, 0.3698], ["N", 0.1667, 0.1667, 0.3698], ["N", 0.3333, 0.5, 0.3698], ["N", 0.5, 0.8333, 0.3698], ["N", 0.5, 0.3333, 0.3698], ["N", 0.6667, 0.6667, 0.3698], ["N", 0.8333, 1.0, 0.3698], ["N", 0.6667, 0.1667, 0.3698], ["N", 0.8333, 0.5, 0.3698], ["N", 0.0, 0.8333, 0.3698], ["N", 1.0, 0.3333, 0.3698], ["H", 0.3333, 1.0, 0.3476], ["H", 0.1667, 0.1667, 0.3476], ["H", 0.3333, 0.5, 0.3476], ["H", 0.5, 0.8333, 0.3476], ["H", 0.6667, 0.6667, 0.3476], ["H", 0.6667, 0.1667, 0.3476], ["H", 0.8333, 0.5, 0.3476], ["H", 0.0, 0.8333, 0.3476], ["H", 1.0, 0.3333, 0.3476], ["Ga", 0.9981, 0.496, 0.9978], ["Ga", 0.167, 0.8326, 0.9984], ["Ga", 0.9992, 0.9921, 0.0012], ["Ga", 0.1626, 0.3222, 0.9988], ["Ga", 0.3286, 0.6582, 0.0017], ["Ga", 0.3339, 0.1676, 0.0024], ["Ga", 0.5085, 0.4991, 0.9988], ["Ga", 0.6577, 0.8246, 0.9998], ["Ga", 0.496, 0.9911, 0.0023], ["Ga", 0.664, 0.3265, 0.9983], ["Ga", 0.8366, 0.6679, 0.0016], ["Ga", 0.8348, 0.1596, 0.9985], ["N", 0.1629, 0.6634, 0.0134], ["N", 0.3334, 0.999, 0.0144], ["N", 0.1638, 0.1623, 0.0153], ["N", 0.3334, 0.4903, 0.0124], ["N", 0.4944, 0.824, 0.0155], ["N", 0.5035, 0.3323, 0.0145], ["N", 0.6667, 0.6652, 0.0149], ["N", 0.8289, 0.9918, 0.0129], ["N", 0.6686, 0.1615, 0.0131], ["N", 0.8308, 0.4946, 0.0124], ["N", 0.0049, 0.8316, 0.0156], ["N", 0.9977, 0.328, 0.013], ["Ga", 0.1655, 0.6666, 0.0558], ["Ga", 0.3326, 0.9993, 0.0565], ["Ga", 0.1662, 0.1667, 0.0568], ["Ga", 0.3337, 0.4979, 0.0555], ["Ga", 0.4997, 0.8319, 0.0571], ["Ga", 0.5013, 0.334, 0.0563], ["Ga", 0.6664, 0.6665, 0.0565], ["Ga", 0.8326, 0.9989, 0.0558], ["Ga", 0.6677, 0.1667, 0.0558], ["Ga", 0.8331, 0.4989, 0.0554], ["Ga", 0.0014, 0.8336, 0.0569], ["Ga", 0.9997, 0.3328, 0.0555], ["N", 0.0, 0.5, 0.0703], ["N", 0.1667, 0.8333, 0.0703], ["N", 0.0, 0.0, 0.0703], ["N", 0.1667, 0.3333, 0.0703], ["N", 0.3333, 0.6667, 0.0703], ["N", 0.3333, 0.1667, 0.0703], ["N", 0.5, 0.5, 0.0703], ["N", 0.6667, 0.8333, 0.0703], ["N", 0.5, 0.0, 0.0703], ["N", 0.6667, 0.3333, 0.0703], ["N", 0.8333, 0.6667, 0.0703], ["N", 0.8333, 0.1667, 0.0703], ["Ga", 0.0, 0.5, 0.1128], ["Ga", 0.1667, 0.8333, 0.1128], ["Ga", 0.0, 0.0, 0.1128], ["Ga", 0.1667, 0.3333, 0.1128], ["Ga", 0.3333, 0.6667, 0.1128], ["Ga", 0.3333, 0.1667, 0.1128], ["Ga", 0.5, 0.5, 0.1128], ["Ga", 0.6667, 0.8333, 0.1128], ["Ga", 0.5, 0.0, 0.1128], ["Ga", 0.6667, 0.3333, 0.1128], ["Ga", 0.8333, 0.6667, 0.1128], ["Ga", 0.8333, 0.1667, 0.1128], ["N", 0.1667, 0.6667, 0.1267], ["N", 0.3333, 1.0, 0.1267], ["N", 0.1667, 0.1667, 0.1267], ["N", 0.3333, 0.5, 0.1267], ["N", 0.5, 0.8333, 0.1267], ["N", 0.5, 0.3333, 0.1267], ["N", 0.6667, 0.6667, 0.1267], ["N", 0.8333, 1.0, 0.1267], ["N", 0.6667, 0.1667, 0.1267], ["N", 0.8333, 0.5, 0.1267], ["N", 0.0, 0.8333, 0.1267], ["N", 1.0, 0.3333, 0.1267], ["Ga", 0.1667, 0.6667, 0.1692], ["Ga", 0.3333, 1.0, 0.1692], ["Ga", 0.1667, 0.1667, 0.1692], ["Ga", 0.3333, 0.5, 0.1692], ["Ga", 0.5, 0.8333, 0.1692], ["Ga", 0.5, 0.3333, 0.1692], ["Ga", 0.6667, 0.6667, 0.1692], ["Ga", 0.8333, 1.0, 0.1692], ["Ga", 0.6667, 0.1667, 0.1692], ["Ga", 0.8333, 0.5, 0.1692], ["Ga", 0.0, 0.8333, 0.1692], ["Ga", 1.0, 0.3333, 0.1692], ["N", 0.0, 0.5, 0.1831], ["N", 0.1667, 0.8333, 0.1831], ["N", 0.0, 0.0, 0.1831], ["N", 0.1667, 0.3333, 0.1831], ["N", 0.3333, 0.6667, 0.1831], ["N", 0.3333, 0.1667, 0.1831], ["N", 0.5, 0.5, 0.1831], ["N", 0.6667, 0.8333, 0.1831], ["N", 0.5, 0.0, 0.1831], ["N", 0.6667, 0.3333, 0.1831], ["N", 0.8333, 0.6667, 0.1831], ["N", 0.8333, 0.1667, 0.1831], ["Ga", 0.0, 0.5, 0.2256], ["Ga", 0.1667, 0.8333, 0.2256], ["Ga", 0.0, 0.0, 0.2256], ["Ga", 0.1667, 0.3333, 0.2256], ["Ga", 0.3333, 0.6667, 0.2256], ["Ga", 0.3333, 0.1667, 0.2256], ["Ga", 0.5, 0.5, 0.2256], ["Ga", 0.6667, 0.8333, 0.2256], ["Ga", 0.5, 0.0, 0.2256], ["Ga", 0.6667, 0.3333, 0.2256], ["Ga", 0.8333, 0.6667, 0.2256], ["Ga", 0.8333, 0.1667, 0.2256], ["N", 0.1667, 0.6667, 0.2395], ["N", 0.3333, 1.0, 0.2395], ["N", 0.1667, 0.1667, 0.2395], ["N", 0.3333, 0.5, 0.2395], ["N", 0.5, 0.8333, 0.2395], ["N", 0.5, 0.3333, 0.2395], ["N", 0.6667, 0.6667, 0.2395], ["N", 0.8333, 1.0, 0.2395], ["N", 0.6667, 0.1667, 0.2395], ["N", 0.8333, 0.5, 0.2395], ["N", 0.0, 0.8333, 0.2395], ["N", 1.0, 0.3333, 0.2395], ["H", 0.3333, 1.0, 0.2617], ["H", 0.1667, 0.1667, 0.2617], ["H", 0.3333, 0.5, 0.2617], ["H", 0.5, 0.8333, 0.2617], ["H", 0.6667, 0.6667, 0.2617], ["H", 0.6667, 0.1667, 0.2617], ["H", 0.8333, 0.5, 0.2617], ["H", 0.0, 0.8333, 0.2617], ["H", 1.0, 0.3333, 0.2617], ["O", 0.996, 0.4855, 0.9581], ["O", 0.3921, 0.9711, 0.7531], ["O", 0.096, 0.256, 0.7023], ["Sn", 0.389, 0.5356, 0.8857], ["Hf", 0.4066, 0.3345, 0.8373], ["Sn", 0.2029, 0.0196, 0.939], ["O", 0.616, 0.5772, 0.7678], ["O", 0.6486, 0.6991, 0.7018], ["Sn", 0.7369, 0.6273, 0.7325], ["O", 0.0333, 0.5957, 0.7051], ["O", 0.247, 0.922, 0.8116], ["O", 0.8257, 0.9004, 0.9144], ["Hf", 0.3142, 0.8269, 0.8398], ["Hf", 0.0761, 0.0972, 0.7332], ["O", 0.8241, 0.0414, 0.8613], ["O", 0.5256, 0.9815, 0.8442], ["O", 0.7764, 0.1273, 0.6464], ["Sn", 0.6257, 0.9581, 0.8097], ["O", 0.3429, 0.6513, 0.8537], ["O", 0.126, 0.0902, 0.9093], ["O", 0.3105, 0.6356, 0.9617], ["O", 0.5244, 0.4917, 0.8656], ["O", 0.8974, 0.6009, 0.7508], ["O", 0.129, 0.638, 0.8253], ["Hf", 0.7584, 0.0708, 0.7327], ["O", 0.4042, 0.4376, 0.6972], ["O", 0.8201, 0.1288, 0.9563], ["Hf", 0.6471, 0.1226, 0.9389], ["Hf", 0.8242, 0.8441, 0.6762], ["Hf", 0.1379, 0.1841, 0.6664], ["O", 0.5179, 0.5023, 0.6484], ["O", 0.4776, 0.1748, 0.6941], ["O", 0.888, 0.7274, 0.8003], ["O", 0.3289, 0.1963, 0.9633], ["O", 0.705, 0.1748, 0.8972], ["O", 0.3994, 0.1053, 0.9204], ["Sn", 0.7024, 0.4854, 0.8733], ["Sn", 0.9781, 0.1095, 0.9307], ["Hf", 0.5368, 0.3676, 0.6806], ["O", 0.5266, 0.9468, 0.9103], ["O", 0.9133, 0.7843, 0.7129], ["O", 0.0262, 0.0125, 0.962], ["Sn", 0.0067, 0.6458, 0.7933], ["O", 0.679, 0.8225, 0.8262], ["Hf", 0.7192, 0.6978, 0.9376], ["O", 0.2489, 0.297, 0.7464], ["O", 0.8104, 0.2584, 0.7013], ["O", 0.3663, 0.59, 0.7512], ["O", 0.7775, 0.16, 0.8102], ["O", 0.2983, 0.9092, 0.8751], ["O", 0.312, 0.1718, 0.6492], ["O", 0.1882, 0.8579, 0.959], ["O", 0.649, 0.8046, 0.6519], ["Sn", 0.3084, 0.0115, 0.675], ["O", 0.3504, 0.6782, 0.6472], ["O", 0.5038, 0.9616, 0.9633], ["O", 0.1898, 0.3548, 0.6457], ["Sn", 0.1369, 0.4632, 0.9376], ["O", 0.1816, 0.41, 0.7944], ["O", 0.166, 0.719, 0.7633], ["O", 0.5385, 0.1646, 0.7937], ["O", 0.268, 0.5958, 0.9083], ["O", 0.881, 0.0048, 0.7114], ["Sn", 0.4533, 0.7829, 0.9355], ["O", 0.6474, 0.3216, 0.6509], ["Hf", 0.9636, 0.2886, 0.7842], ["Sn", 0.8697, 0.2342, 0.871], ["Sn", 0.2283, 0.4399, 0.7216], ["Hf", 0.8865, 0.4216, 0.727], ["O", 0.1401, 0.9729, 0.7532], ["O", 0.9979, 0.3231, 0.8364], ["O", 0.6251, 0.929, 0.7641], ["O", 0.2603, 0.3748, 0.8562], ["Sn", 0.1881, 0.4876, 0.8339], ["Sn", 0.7049, 0.3019, 0.8139], ["O", 0.6094, 0.9913, 0.7036], ["O", 0.8583, 0.7247, 0.9645], ["O", 0.5778, 0.3147, 0.8971], ["O", 0.1262, 0.3004, 0.9585], ["Hf", 0.4834, 0.3278, 0.9337], ["O", 0.3737, 0.4053, 0.9168], ["O", 0.8477, 0.7183, 0.6506], ["O", 0.5696, 0.5059, 0.9604], ["O", 0.6414, 0.4417, 0.8248], ["O", 0.9507, 0.1238, 0.7631], ["O", 0.7865, 0.3631, 0.8551], ["O", 0.5624, 0.7158, 0.9009], ["O", 0.2474, 0.8458, 0.7021], ["Hf", 0.1768, 0.6661, 0.6713], ["O", 0.4194, 0.8057, 0.8003], ["O", 0.3473, 0.2593, 0.7954], ["O", 0.7976, 0.2471, 0.7555], ["O", 0.7563, 0.5879, 0.9098], ["O", 0.0533, 0.4144, 0.7444], ["Hf", 0.4747, 0.628, 0.6736], ["O", 0.892, 0.4347, 0.7947], ["Sn", 0.3754, 0.4428, 0.7764], ["Hf", 0.3973, 0.8012, 0.7587], ["Hf", 0.3355, 0.0638, 0.7825], ["O", 0.0015, 0.285, 0.9066], ["O", 0.4688, 0.0127, 0.6496], ["Hf", 0.6507, 0.1402, 0.6735], ["O", 0.6942, 0.4534, 0.7102], ["O", 0.9757, 0.0136, 0.649], ["O", 0.2978, 0.6089, 0.6971], ["O", 0.1817, 0.8375, 0.6489], ["O", 0.7753, 0.6934, 0.8554], ["O", 0.4347, 0.1852, 0.8505], ["O", 0.6314, 0.2777, 0.9588], ["Hf", 0.4799, 0.0866, 0.8817], ["Sn", 0.0847, 0.7819, 0.7299], ["O", 0.0325, 0.5252, 0.6477], ["Sn", 0.7398, 0.8452, 0.8736], ["Sn", 0.6874, 0.6468, 0.8128], ["O", 0.1681, 0.0581, 0.6965], ["O", 0.6123, 0.7842, 0.96], ["O", 0.4672, 0.5326, 0.8134]]}, "structure_after_r2scan": {"lattice_angstrom": [[9.567, 5.524, 0.0], [-9.567, 5.524, 0.0], [0.0, 0.0, 46.049]], "sites_fractional": [["Ga", 0.0012, 0.503, 0.6095], ["Ga", 0.1673, 0.8361, 0.6086], ["Ga", 0.9949, 0.0005, 0.6078], ["Ga", 0.1684, 0.3427, 0.607], ["Ga", 0.336, 0.6715, 0.6073], ["Ga", 0.3316, 0.1708, 0.608], ["Ga", 0.5029, 0.5028, 0.608], ["Ga", 0.6641, 0.8343, 0.6109], ["Ga", 0.496, 0.0039, 0.6097], ["Ga", 0.6666, 0.336, 0.6104], ["Ga", 0.8347, 0.6732, 0.6119], ["Ga", 0.8283, 0.1656, 0.6088], ["N", 0.1683, 0.6706, 0.5945], ["N", 0.3313, 0.0042, 0.595], ["N", 0.1634, 0.1688, 0.5951], ["N", 0.3383, 0.5061, 0.5941], ["N", 0.503, 0.8409, 0.5957], ["N", 0.5, 0.335, 0.5954], ["N", 0.6687, 0.671, 0.5956], ["N", 0.8286, 0.9983, 0.5951], ["N", 0.6626, 0.1698, 0.5951], ["N", 0.8329, 0.5049, 0.5971], ["N", 0.0008, 0.8365, 0.5957], ["N", 0.9961, 0.3339, 0.5952], ["Ga", 0.1668, 0.6671, 0.5526], ["Ga", 0.3333, 0.0003, 0.5528], ["Ga", 0.1661, 0.1665, 0.5527], ["Ga", 0.3345, 0.501, 0.5522], ["Ga", 0.5014, 0.8351, 0.5532], ["Ga", 0.5005, 0.3335, 0.5529], ["Ga", 0.6678, 0.668, 0.5534], ["Ga", 0.832, 0.9993, 0.5529], ["Ga", 0.6657, 0.1672, 0.5531], ["Ga", 0.833, 0.501, 0.554], ["Ga", 0.9998, 0.8331, 0.5532], ["Ga", 0.9988, 0.3333, 0.5529], ["N", 0.0, 0.5, 0.539], ["N", 0.1667, 0.8333, 0.539], ["N", 0.0, 0.0, 0.539], ["N", 0.1667, 0.3333, 0.539], ["N", 0.3333, 0.6667, 0.539], ["N", 0.3333, 0.1667, 0.539], ["N", 0.5, 0.5, 0.539], ["N", 0.6667, 0.8333, 0.539], ["N", 0.5, 0.0, 0.539], ["N", 0.6667, 0.3333, 0.539], ["N", 0.8333, 0.6667, 0.539], ["N", 0.8333, 0.1667, 0.539], ["Ga", 0.0, 0.5, 0.4965], ["Ga", 0.1667, 0.8333, 0.4965], ["Ga", 0.0, 0.0, 0.4965], ["Ga", 0.1667, 0.3333, 0.4965], ["Ga", 0.3333, 0.6667, 0.4965], ["Ga", 0.3333, 0.1667, 0.4965], ["Ga", 0.5, 0.5, 0.4965], ["Ga", 0.6667, 0.8333, 0.4965], ["Ga", 0.5, 0.0, 0.4965], ["Ga", 0.6667, 0.3333, 0.4965], ["Ga", 0.8333, 0.6667, 0.4965], ["Ga", 0.8333, 0.1667, 0.4965], ["N", 0.1667, 0.6667, 0.4826], ["N", 0.3333, 1.0, 0.4826], ["N", 0.1667, 0.1667, 0.4826], ["N", 0.3333, 0.5, 0.4826], ["N", 0.5, 0.8333, 0.4826], ["N", 0.5, 0.3333, 0.4826], ["N", 0.6667, 0.6667, 0.4826], ["N", 0.8333, 1.0, 0.4826], ["N", 0.6667, 0.1667, 0.4826], ["N", 0.8333, 0.5, 0.4826], ["N", 0.0, 0.8333, 0.4826], ["N", 1.0, 0.3333, 0.4826], ["Ga", 0.1667, 0.6667, 0.4401], ["Ga", 0.3333, 1.0, 0.4401], ["Ga", 0.1667, 0.1667, 0.4401], ["Ga", 0.3333, 0.5, 0.4401], ["Ga", 0.5, 0.8333, 0.4401], ["Ga", 0.5, 0.3333, 0.4401], ["Ga", 0.6667, 0.6667, 0.4401], ["Ga", 0.8333, 1.0, 0.4401], ["Ga", 0.6667, 0.1667, 0.4401], ["Ga", 0.8333, 0.5, 0.4401], ["Ga", 0.0, 0.8333, 0.4401], ["Ga", 1.0, 0.3333, 0.4401], ["N", 0.0, 0.5, 0.4262], ["N", 0.1667, 0.8333, 0.4262], ["N", 0.0, 0.0, 0.4262], ["N", 0.1667, 0.3333, 0.4262], ["N", 0.3333, 0.6667, 0.4262], ["N", 0.3333, 0.1667, 0.4262], ["N", 0.5, 0.5, 0.4262], ["N", 0.6667, 0.8333, 0.4262], ["N", 0.5, 0.0, 0.4262], ["N", 0.6667, 0.3333, 0.4262], ["N", 0.8333, 0.6667, 0.4262], ["N", 0.8333, 0.1667, 0.4262], ["Ga", 0.0, 0.5, 0.3837], ["Ga", 0.1667, 0.8333, 0.3837], ["Ga", 0.0, 0.0, 0.3837], ["Ga", 0.1667, 0.3333, 0.3837], ["Ga", 0.3333, 0.6667, 0.3837], ["Ga", 0.3333, 0.1667, 0.3837], ["Ga", 0.5, 0.5, 0.3837], ["Ga", 0.6667, 0.8333, 0.3837], ["Ga", 0.5, 0.0, 0.3837], ["Ga", 0.6667, 0.3333, 0.3837], ["Ga", 0.8333, 0.6667, 0.3837], ["Ga", 0.8333, 0.1667, 0.3837], ["N", 0.1667, 0.6667, 0.3698], ["N", 0.3333, 1.0, 0.3698], ["N", 0.1667, 0.1667, 0.3698], ["N", 0.3333, 0.5, 0.3698], ["N", 0.5, 0.8333, 0.3698], ["N", 0.5, 0.3333, 0.3698], ["N", 0.6667, 0.6667, 0.3698], ["N", 0.8333, 1.0, 0.3698], ["N", 0.6667, 0.1667, 0.3698], ["N", 0.8333, 0.5, 0.3698], ["N", 0.0, 0.8333, 0.3698], ["N", 1.0, 0.3333, 0.3698], ["H", 0.3333, 1.0, 0.3476], ["H", 0.1667, 0.1667, 0.3476], ["H", 0.3333, 0.5, 0.3476], ["H", 0.5, 0.8333, 0.3476], ["H", 0.6667, 0.6667, 0.3476], ["H", 0.6667, 0.1667, 0.3476], ["H", 0.8333, 0.5, 0.3476], ["H", 0.0, 0.8333, 0.3476], ["H", 1.0, 0.3333, 0.3476], ["Ga", 0.0001, 0.4977, 0.9977], ["Ga", 0.1687, 0.8342, 0.9986], ["Ga", 0.0008, 0.9938, 0.0014], ["Ga", 0.1645, 0.3242, 0.9993], ["Ga", 0.3299, 0.66, 0.0022], ["Ga", 0.3351, 0.1694, 0.0027], ["Ga", 0.5101, 0.5006, 0.9989], ["Ga", 0.659, 0.8259, 0.9999], ["Ga", 0.4976, 0.9929, 0.0025], ["Ga", 0.6655, 0.3277, 0.9986], ["Ga", 0.8381, 0.67, 0.0018], ["Ga", 0.8366, 0.1611, 0.9989], ["N", 0.1641, 0.6649, 0.0135], ["N", 0.3352, 0.0008, 0.0144], ["N", 0.1653, 0.1639, 0.0153], ["N", 0.3352, 0.4922, 0.0125], ["N", 0.496, 0.8258, 0.0155], ["N", 0.5051, 0.3338, 0.0144], ["N", 0.6679, 0.6666, 0.0149], ["N", 0.8303, 0.993, 0.0129], ["N", 0.6702, 0.1628, 0.0132], ["N", 0.8326, 0.4962, 0.0122], ["N", 0.0067, 0.8334, 0.0156], ["N", 0.9994, 0.3298, 0.0131], ["Ga", 0.1655, 0.6668, 0.0559], ["Ga", 0.3327, 0.9995, 0.0565], ["Ga", 0.1663, 0.1668, 0.057], ["Ga", 0.3338, 0.498, 0.0557], ["Ga", 0.4998, 0.8322, 0.0572], ["Ga", 0.5014, 0.3342, 0.0564], ["Ga", 0.6665, 0.6667, 0.0566], ["Ga", 0.8327, 0.999, 0.0559], ["Ga", 0.6678, 0.1669, 0.056], ["Ga", 0.8334, 0.4991, 0.0555], ["Ga", 0.0016, 0.8337, 0.057], ["Ga", 0.9999, 0.3331, 0.0557], ["N", 0.0, 0.5, 0.0703], ["N", 0.1667, 0.8333, 0.0703], ["N", 0.0, 0.0, 0.0703], ["N", 0.1667, 0.3333, 0.0703], ["N", 0.3333, 0.6667, 0.0703], ["N", 0.3333, 0.1667, 0.0703], ["N", 0.5, 0.5, 0.0703], ["N", 0.6667, 0.8333, 0.0703], ["N", 0.5, 0.0, 0.0703], ["N", 0.6667, 0.3333, 0.0703], ["N", 0.8333, 0.6667, 0.0703], ["N", 0.8333, 0.1667, 0.0703], ["Ga", 0.0, 0.5, 0.1128], ["Ga", 0.1667, 0.8333, 0.1128], ["Ga", 0.0, 0.0, 0.1128], ["Ga", 0.1667, 0.3333, 0.1128], ["Ga", 0.3333, 0.6667, 0.1128], ["Ga", 0.3333, 0.1667, 0.1128], ["Ga", 0.5, 0.5, 0.1128], ["Ga", 0.6667, 0.8333, 0.1128], ["Ga", 0.5, 0.0, 0.1128], ["Ga", 0.6667, 0.3333, 0.1128], ["Ga", 0.8333, 0.6667, 0.1128], ["Ga", 0.8333, 0.1667, 0.1128], ["N", 0.1667, 0.6667, 0.1267], ["N", 0.3333, 1.0, 0.1267], ["N", 0.1667, 0.1667, 0.1267], ["N", 0.3333, 0.5, 0.1267], ["N", 0.5, 0.8333, 0.1267], ["N", 0.5, 0.3333, 0.1267], ["N", 0.6667, 0.6667, 0.1267], ["N", 0.8333, 1.0, 0.1267], ["N", 0.6667, 0.1667, 0.1267], ["N", 0.8333, 0.5, 0.1267], ["N", 0.0, 0.8333, 0.1267], ["N", 1.0, 0.3333, 0.1267], ["Ga", 0.1667, 0.6667, 0.1692], ["Ga", 0.3333, 1.0, 0.1692], ["Ga", 0.1667, 0.1667, 0.1692], ["Ga", 0.3333, 0.5, 0.1692], ["Ga", 0.5, 0.8333, 0.1692], ["Ga", 0.5, 0.3333, 0.1692], ["Ga", 0.6667, 0.6667, 0.1692], ["Ga", 0.8333, 1.0, 0.1692], ["Ga", 0.6667, 0.1667, 0.1692], ["Ga", 0.8333, 0.5, 0.1692], ["Ga", 0.0, 0.8333, 0.1692], ["Ga", 1.0, 0.3333, 0.1692], ["N", 0.0, 0.5, 0.1831], ["N", 0.1667, 0.8333, 0.1831], ["N", 0.0, 0.0, 0.1831], ["N", 0.1667, 0.3333, 0.1831], ["N", 0.3333, 0.6667, 0.1831], ["N", 0.3333, 0.1667, 0.1831], ["N", 0.5, 0.5, 0.1831], ["N", 0.6667, 0.8333, 0.1831], ["N", 0.5, 0.0, 0.1831], ["N", 0.6667, 0.3333, 0.1831], ["N", 0.8333, 0.6667, 0.1831], ["N", 0.8333, 0.1667, 0.1831], ["Ga", 0.0, 0.5, 0.2256], ["Ga", 0.1667, 0.8333, 0.2256], ["Ga", 0.0, 0.0, 0.2256], ["Ga", 0.1667, 0.3333, 0.2256], ["Ga", 0.3333, 0.6667, 0.2256], ["Ga", 0.3333, 0.1667, 0.2256], ["Ga", 0.5, 0.5, 0.2256], ["Ga", 0.6667, 0.8333, 0.2256], ["Ga", 0.5, 0.0, 0.2256], ["Ga", 0.6667, 0.3333, 0.2256], ["Ga", 0.8333, 0.6667, 0.2256], ["Ga", 0.8333, 0.1667, 0.2256], ["N", 0.1667, 0.6667, 0.2395], ["N", 0.3333, 1.0, 0.2395], ["N", 0.1667, 0.1667, 0.2395], ["N", 0.3333, 0.5, 0.2395], ["N", 0.5, 0.8333, 0.2395], ["N", 0.5, 0.3333, 0.2395], ["N", 0.6667, 0.6667, 0.2395], ["N", 0.8333, 1.0, 0.2395], ["N", 0.6667, 0.1667, 0.2395], ["N", 0.8333, 0.5, 0.2395], ["N", 0.0, 0.8333, 0.2395], ["N", 1.0, 0.3333, 0.2395], ["H", 0.3333, 1.0, 0.2617], ["H", 0.1667, 0.1667, 0.2617], ["H", 0.3333, 0.5, 0.2617], ["H", 0.5, 0.8333, 0.2617], ["H", 0.6667, 0.6667, 0.2617], ["H", 0.6667, 0.1667, 0.2617], ["H", 0.8333, 0.5, 0.2617], ["H", 0.0, 0.8333, 0.2617], ["H", 1.0, 0.3333, 0.2617], ["O", 0.002, 0.4891, 0.9579], ["O", 0.3995, 0.9765, 0.7528], ["O", 0.1009, 0.2581, 0.7028], ["Sn", 0.3968, 0.5409, 0.8856], ["Hf", 0.4147, 0.3394, 0.837], ["Sn", 0.2067, 0.0228, 0.9391], ["O", 0.6241, 0.5841, 0.7677], ["O", 0.6528, 0.7011, 0.7018], ["Sn", 0.7422, 0.6312, 0.7322], ["O", 0.0387, 0.5993, 0.7055], ["O", 0.2552, 0.9284, 0.8114], ["O", 0.8314, 0.9053, 0.9147], ["Hf", 0.3202, 0.8306, 0.8395], ["Hf", 0.0814, 0.0996, 0.7337], ["O", 0.8399, 0.0488, 0.8629], ["O", 0.5321, 0.9826, 0.8446], ["O", 0.7845, 0.1344, 0.6468], ["Sn", 0.6294, 0.9647, 0.8088], ["O", 0.3468, 0.6552, 0.854], ["O", 0.1301, 0.0944, 0.9095], ["O", 0.3141, 0.6401, 0.9621], ["O", 0.5314, 0.4954, 0.8656], ["O", 0.9021, 0.6049, 0.7511], ["O", 0.1359, 0.6419, 0.8247], ["Hf", 0.7656, 0.0767, 0.7324], ["O", 0.4077, 0.4408, 0.6974], ["O", 0.8239, 0.1319, 0.9565], ["Hf", 0.652, 0.1258, 0.939], ["Hf", 0.8284, 0.8463, 0.6758], ["Hf", 0.1403, 0.1853, 0.6665], ["O", 0.5208, 0.5043, 0.6485], ["O", 0.4809, 0.1786, 0.6944], ["O", 0.895, 0.7311, 0.8012], ["O", 0.3338, 0.1988, 0.9633], ["O", 0.7107, 0.1766, 0.8973], ["O", 0.4021, 0.1078, 0.9201], ["Sn", 0.7077, 0.4891, 0.8737], ["Sn", 0.9836, 0.1147, 0.931], ["Hf", 0.541, 0.371, 0.6806], ["O", 0.5314, 0.9496, 0.9105], ["O", 0.9184, 0.7877, 0.7129], ["O", 0.0315, 0.0176, 0.9622], ["Sn", 0.0128, 0.6498, 0.793], ["O", 0.687, 0.8316, 0.8255], ["Hf", 0.7232, 0.7013, 0.9377], ["O", 0.2565, 0.3004, 0.7467], ["O", 0.8136, 0.263, 0.7018], ["O", 0.3718, 0.594, 0.7515], ["O", 0.7855, 0.1644, 0.8113], ["O", 0.3042, 0.9143, 0.8746], ["O", 0.3141, 0.1729, 0.6492], ["O", 0.1916, 0.861, 0.9591], ["O", 0.6522, 0.807, 0.652], ["Sn", 0.3132, 0.0145, 0.675], ["O", 0.3526, 0.6791, 0.6472], ["O", 0.5085, 0.9657, 0.9633], ["O", 0.1925, 0.3548, 0.6459], ["Sn", 0.1447, 0.4679, 0.9378], ["O", 0.1894, 0.4122, 0.7946], ["O", 0.1725, 0.7234, 0.763], ["O", 0.5481, 0.1613, 0.7943], ["O", 0.2783, 0.6029, 0.9089], ["O", 0.8873, 0.0081, 0.7115], ["Sn", 0.4563, 0.7866, 0.9358], ["O", 0.6506, 0.3241, 0.651], ["Hf", 0.971, 0.2919, 0.7845], ["Sn", 0.8771, 0.2397, 0.8714], ["Sn", 0.2346, 0.4425, 0.7218], ["Hf", 0.8919, 0.4249, 0.7276], ["O", 0.1454, 0.9746, 0.7535], ["O", 0.0055, 0.3296, 0.8373], ["O", 0.6318, 0.9347, 0.7638], ["O", 0.2688, 0.3807, 0.8561], ["Sn", 0.1956, 0.4918, 0.8336], ["Sn", 0.7126, 0.307, 0.8143], ["O", 0.6157, 0.9955, 0.7036], ["O", 0.8604, 0.7295, 0.9648], ["O", 0.5841, 0.3185, 0.8975], ["O", 0.1318, 0.3048, 0.9587], ["Hf", 0.4877, 0.3304, 0.9339], ["O", 0.3795, 0.4108, 0.9169], ["O", 0.8496, 0.7185, 0.6507], ["O", 0.5729, 0.5087, 0.9604], ["O", 0.6488, 0.447, 0.8244], ["O", 0.9579, 0.1282, 0.7634], ["O", 0.7938, 0.3692, 0.8557], ["O", 0.5704, 0.7215, 0.9002], ["O", 0.2533, 0.8494, 0.7022], ["Hf", 0.1803, 0.6683, 0.6711], ["O", 0.4251, 0.8095, 0.7998], ["O", 0.3613, 0.2662, 0.795], ["O", 0.8042, 0.251, 0.7561], ["O", 0.7634, 0.5928, 0.9099], ["O", 0.0598, 0.4179, 0.7447], ["Hf", 0.4777, 0.6304, 0.6734], ["O", 0.8989, 0.4389, 0.7949], ["Sn", 0.3847, 0.4485, 0.7763], ["Hf", 0.4028, 0.8058, 0.7582], ["Hf", 0.3441, 0.0688, 0.7822], ["O", 0.0082, 0.2925, 0.9072], ["O", 0.4739, 0.0162, 0.6498], ["Hf", 0.6563, 0.1448, 0.6734], ["O", 0.6971, 0.4556, 0.7107], ["O", 0.9788, 0.0154, 0.649], ["O", 0.3017, 0.6117, 0.6975], ["O", 0.1867, 0.8402, 0.649], ["O", 0.7803, 0.6989, 0.8556], ["O", 0.4451, 0.1915, 0.85], ["O", 0.6347, 0.2802, 0.9589], ["Hf", 0.485, 0.0898, 0.8814], ["Sn", 0.09, 0.7854, 0.7297], ["O", 0.0357, 0.5274, 0.6479], ["Sn", 0.7479, 0.8514, 0.8737], ["Sn", 0.6946, 0.6539, 0.813], ["O", 0.1719, 0.0596, 0.6966], ["O", 0.614, 0.7855, 0.96], ["O", 0.475, 0.539, 0.8134]]}, "definitions": "The barrier for holes is the channel's valence edge less the insulator's, and that for electrons is the insulator's conduction edge less the channel's. By our own rule, the glass's valence edge passes over one filled level for every 20 anions, which in oxides usually puts it 0.2 to 0.7 eV under the highest, and with nitrogen can put it further. Its conduction edge passes over up to as many empty levels that are spread over fewer than ten atoms.", "run_times": ["r²SCAN and HSE06 on the channel's crystal (4 atoms): 11 s on 16 vCPUs (Intel Xeon).", "melt, quench and vibrations of the glass with PET-MAD, 6 runs (102 atoms): 1,471 to 1,591 s each on 4 vCPUs (AMD EPYC).", "r²SCAN relaxation of the glass in the DFT code, 6 runs (102 atoms): 178 to 935 s each on 16 vCPUs (AMD EPYC, Intel Xeon).", "levels of the glass in the DFT code, once with HSE06 and twice with dielectric-dependent PBE0, 6 runs (102 atoms): 383 to 2,407 s each on 16 vCPUs (AMD EPYC, Intel Xeon).", "melt and quench of the insulator on the channel with PET-MAD, 10 runs (285 atoms): 1,257 to 2,180 s each on 16 vCPUs (AMD EPYC).", "r²SCAN relaxation of the stack in the DFT code, 10 runs (375 atoms): 506 to 1,375 s each on 16 vCPUs (AMD EPYC, Intel Xeon)."]}